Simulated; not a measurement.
{"film": "amorphous InGaZnO₄ (cooled at 270 K/ps)", "defect": "one added H", "method": "Plane-wave PAW DFT in VASP 6.6.1, with the potentials In_d, Ga_d_GW, Zn, O and H, at 450 eV, in a periodic amorphous cell of about 72 metal atoms, made self-consistent at the one k-point (¼, ¼, ¼). Each run begins with a rough one in PBEsol, which in a charged cell gives a BRMIX warning, as it starts from neutral atoms. Every run is a single point at a structure that r²SCAN relaxed in our DFT code, in a cell that a learned potential had quenched. A defect's structure is a minimum from a search about one site. It needn't be the lowest there, nor its charge the stable one. The cell has one defect for about 100 O, and a uniform background cancels any charge. Its O are matched to the perfect film's by the least movement, which also names any vacant site, and a distance from the defect is from the nearest of that site and its H. r²SCAN and LAK are meta-GGAs, and HSE06 is a screened hybrid. A hyperfine coupling, as ESR or ENDOR sees it, is between the cell's one unpaired electron and a nucleus, with the atoms at rest, scalar relativity and no spin–orbit coupling. It has an isotropic (Fermi contact) part and a dipolar one, and its principal values include both. The core's polarisation is included for O, and left out for the metals. The nuclear g-factors are 5.586 for ¹H, −0.758 for ¹⁷O, 1.231 for ¹¹⁵In, 1.344 for ⁶⁹Ga and 0.350 for ⁶⁷Zn, from PySCF's table. An atom's spin is that within its own sphere, so the atoms' spins add up to less than one, and H's small sphere holds only about 37% of a neutral H atom's. The spread is the share of the atoms over which the spin lies, by the participation ratio of their spins' sizes. The pattern's standard deviation is that in field of all the ESR lines together, resolved splittings included, from the couplings of all the cell's In, Ga and H, taken as those isotopes, over all directions, at a g of 2 and in a much greater field. It isn't one line's width, and where one nucleus gives most of it, ESR may see separate lines. In, Ga and Zn count as bonded to O within 2.65, 2.35 and 2.5 Å, and to H within 2.45, 2.2 and 2.25, and H to O within 1.3.", "film's_making": "The film is modelled by 8 cubic, periodic and stoichiometric cells of 168 atoms, with no surface and no hydrogen of their own. A learned potential cooled each from a melt, at 270 K/ps from 1,900 to 700 K, at no pressure. r²SCAN relaxed the cells to zero pressure, though a cube keeps a shear stress of about 1 GPa, and aged them: it put a vacancy (neutral, and +2) or a proton at each O, or a hydride beside each metal atom, relaxed, undid that and relaxed again, and kept any form that was over 0.04 eV lower with no O–O or metal–metal bond. A wider search can still find lower ones. A sputtered or ALD film isn't made so, and its structure may differ.", "known_errors": "Such a form is almost never the stable one, and many sites have none. Of about 2,100, 99% lay over the mean of the two neighbouring charges in HSE06, and a neutral H atom by 1.7 to 3.2 eV. In eight small radicals in r²SCAN, each element's largest principal values were on average within 3% of those of PySCF with all electrons. In another, whose spin lies in a p orbital of O, r²SCAN's isotropic part there was 50% too large, and HSE06's 4%. At a Zn with spin in its d shell, the core's term that is left out can exceed the isotropic coupling. In six defects' cells in r²SCAN, four k-points moved the largest isotropic coupling by at most 3%, though in three the gap closed, so a larger cell, which wasn't tried, might not hold the electron so. LAK's and HSE06's values are at r²SCAN's structure, and would differ at their own. No second code has repeated a film.", "lab_check": "Against the largest principal values at ten nuclei, of interstitial Zn in ZnSe, H in CaF₂, muonium in MgO and the radicals ZnH, GaO and InO, HSE06's median miss was 5%, with eight within 30%, which passes our bars of 15% and three quarters. r²SCAN's was 5%, and LAK's 6%. But the only Ga and In among them, in GaO and InO, were 46 and 68% too small in HSE06, 30 and 44% in r²SCAN, and 10 and 12% in LAK. We found no measured coupling of a vacancy, or in a film.", "series": "Hyperfine couplings: added H atoms in amorphous InGaZnO₄ (cooled at 270 K/ps)", "cell": {"name": "cell 7, site 137", "atoms_with_no_defect": "In24 Ga24 Zn24 O96", "side_Å": 12.9, "film's_density_g/cm³": 5.75}, "charge": "0", "hydrogen_is": "H on metal", "atoms_within_4_Å_of_the_defect_or_described_below,_by_their_numbers_in_this_cell,_xyz_in_Å": "H 168: 0.00 0.00 0.00; Zn 54: 0.92 -1.42 0.58; O 72: -0.42 1.96 -0.01; Ga 44: -0.73 1.31 -1.72; O 137: 0.81 -0.15 2.16; O 117: 2.08 -0.87 -0.89; Zn 65: -0.74 1.07 2.06; Ga 31: -2.03 -1.42 -0.45; O 142: -0.57 -2.48 -0.24; O 74: -1.79 -0.23 -1.84; O 138: -2.47 -0.62 1.17; O 153: 0.84 1.10 -2.64; O 141: 2.60 1.82 0.64; Zn 60: 1.61 -0.89 -2.77; Ga 42: 3.30 0.30 -0.27; Zn 53: 0.97 3.17 0.94; O 107: 1.80 -2.96 1.48; Zn 59: -1.84 3.23 0.57; O 151: -2.49 2.06 1.95; In 15: 2.77 0.64 2.59; O 84: 0.30 2.69 2.81", "about_this_form": ["This form is a minimum in r²SCAN, but not in HSE06. Relaxing it in HSE06 in our DFT code led to another structure, with a move of 1.7 Å and a formation energy about 2.3 eV lower, whose highest electron lies in the conduction band. All values here, HSE06's included, are at r²SCAN's structure."], "electrons": "one fewer than O²⁻, OH⁻, H⁻ and H₂ need, as with a neutral H atom or a hole on O", "spin's_spread": {"r²SCAN": 0.033, "LAK": 0.033, "HSE06": 0.029}, "atom_with_the_most_spin_in_its_sphere": {"r²SCAN": "H 168", "LAK": "H 168", "HSE06": "H 168"}, "nuclei,_which_are_any_H_and_the_atoms_with_the_most_spin_or_contact_density": [{"nucleus": "¹H of atom 168", "neighbours_(and_how_many_O_each_metal_has)": "Zn at 1.79 Å (4 O); nearest O at 2.00 and 2.31 Å", "spin_in_s,_p_and_d": {"r²SCAN": "0.259 0.002 0.000", "LAK": "0.262 0.001 0.000", "HSE06": "0.277 0.001 0.000"}, "isotropic_coupling_MHz": {"r²SCAN": 1005, "LAK": 1011, "HSE06": 1055}, "principal_values_MHz": {"r²SCAN": [1002, 1007, 1008], "LAK": [1006, 1012, 1013], "HSE06": [1051, 1057, 1058]}}, {"nucleus": "¹⁷O of atom 72", "neighbours_(and_how_many_O_each_metal_has)": "Ga at 1.85 Å (4 O), Zn at 2.00 Å (4 O), Zn at 2.08 Å (5 O), Zn at 2.28 Å (5 O); H at 2.00 Å", "from_the_defect_Å": 2.0, "in_the_perfect_film": "Ga at 1.84 Å (4 O), Zn at 1.99 Å (4 O), Zn at 2.10 Å (5 O), Zn at 2.17 Å (6 O)", "moved_from_there_Å": 0.07, "spin_in_s,_p_and_d": {"r²SCAN": "0.008 0.112 0.000", "LAK": "0.009 0.126 0.000", "HSE06": "0.009 0.108 0.000"}, "isotropic_coupling_MHz": {"r²SCAN": -70, "LAK": -76, "HSE06": -67}, "principal_values_MHz": {"r²SCAN": [-48, -48, -114], "LAK": [-53, -53, -122], "HSE06": [-46, -46, -110]}}, {"nucleus": "¹⁷O of atom 117", "neighbours_(and_how_many_O_each_metal_has)": "Ga at 1.80 Å (4 O), Zn at 1.94 Å (4 O), Zn at 1.96 Å (4 O)", "from_the_defect_Å": 2.43, "in_the_perfect_film": "Ga at 1.80 Å (4 O), Zn at 1.93 Å (4 O), Zn at 1.93 Å (4 O)", "moved_from_there_Å": 0.18, "spin_in_s,_p_and_d": {"r²SCAN": "0.004 0.076 0.000", "LAK": "0.004 0.079 0.000", "HSE06": "0.004 0.071 0.000"}, "isotropic_coupling_MHz": {"r²SCAN": -33.1, "LAK": -36.6, "HSE06": -31.0}, "principal_values_MHz": {"r²SCAN": [-18.1, -18.3, -63.0], "LAK": [-22.0, -22.2, -65.6], "HSE06": [-16.7, -16.9, -59.3]}}, {"nucleus": "⁶⁷Zn of atom 54", "neighbours": "O at 1.96, 1.99, 2.01 and 2.03 Å; H at 1.79 Å; nearest metal Ga at 3.06 Å", "from_the_defect_Å": 1.79, "in_the_perfect_film": "O at 1.93, 1.98, 1.98 and 2.00 Å; nearest metal Ga at 3.04 Å", "moved_from_there_Å": 0.12, "spin_in_s,_p_and_d": {"r²SCAN": "-0.002 0.008 0.055", "LAK": "-0.003 0.006 0.058", "HSE06": "-0.001 0.011 0.048"}, "isotropic_coupling_MHz": {"r²SCAN": -12.2, "LAK": -13.9, "HSE06": -7.7}, "principal_values_MHz": {"r²SCAN": [5.1, -19.3, -22.4], "LAK": [4.2, -21.3, -24.6], "HSE06": [9.1, -14.7, -17.5]}}, {"nucleus": "⁶⁹Ga of atom 44", "neighbours": "O at 1.83, 1.85, 1.87 and 1.93 Å; nearest metal Zn at 3.19 Å", "from_the_defect_Å": 2.29, "in_the_perfect_film": "O at 1.82, 1.84, 1.87 and 1.94 Å; nearest metal Zn at 3.15 Å", "moved_from_there_Å": 0.01, "spin_in_s,_p_and_d": {"r²SCAN": "-0.003 -0.005 0.001", "LAK": "-0.004 -0.006 0.000", "HSE06": "-0.003 -0.005 0.001"}, "isotropic_coupling_MHz": {"r²SCAN": -58.6, "LAK": -61.0, "HSE06": -59.5}, "principal_values_MHz": {"r²SCAN": [-56.8, -58.6, -60.3], "LAK": [-58.8, -60.8, -63.3], "HSE06": [-57.6, -59.7, -61.3]}}, {"nucleus": "⁶⁷Zn of atom 65", "neighbours": "O at 1.98, 2.01, 2.07, 2.23 and 2.28 Å; nearest metal Zn at 2.82 Å", "from_the_defect_Å": 2.43, "in_the_perfect_film": "O at 1.98, 2.03, 2.10, 2.17, 2.29 and 2.42 Å; nearest metal Zn at 2.81 Å", "moved_from_there_Å": 0.11, "spin_in_s,_p_and_d": {"r²SCAN": "-0.002 -0.002 0.001", "LAK": "-0.002 -0.002 0.001", "HSE06": "-0.002 -0.002 0.001"}, "isotropic_coupling_MHz": {"r²SCAN": -9.4, "LAK": -8.4, "HSE06": -10.0}, "principal_values_MHz": {"r²SCAN": [-9.0, -9.5, -9.8], "LAK": [-8.0, -8.5, -8.8], "HSE06": [-9.6, -10.1, -10.4]}}, {"nucleus": "¹¹⁵In of atom 15", "neighbours": "O at 2.04, 2.08, 2.15, 2.19 and 2.28 Å; nearest metal Ga at 2.93 Å", "from_the_defect_Å": 3.85, "in_the_perfect_film": "O at 2.05, 2.08, 2.17, 2.18 and 2.27 Å; nearest metal Ga at 2.93 Å", "moved_from_there_Å": 0.05, "spin_in_s,_p_and_d": {"r²SCAN": "0.001 0.000 0.001", "LAK": "0.001 0.000 0.001", "HSE06": "0.001 0.000 0.001"}, "isotropic_coupling_MHz": {"r²SCAN": 29.3, "LAK": 21.9, "HSE06": 20.6}, "principal_values_MHz": {"r²SCAN": [28.2, 28.7, 31.2], "LAK": [20.7, 21.2, 23.6], "HSE06": [19.4, 19.9, 22.5]}}], "ESR_pattern's_standard_deviation_mT": {"whole": {"r²SCAN": 18.6, "LAK": 18.5, "HSE06": 19.2}, "without_the_nucleus_that_adds_most": {"r²SCAN": 4.7, "LAK": 4.1, "HSE06": 3.8}}, "run_times": ["r²SCAN single point with spin, and hyperfine couplings, in VASP (169 atoms): 2,953 s on 16 vCPUs (AMD EPYC).", "LAK single point with spin, and hyperfine couplings, in VASP (169 atoms): 1,594 s on 16 vCPUs (Intel Xeon).", "HSE06 single point with spin, and hyperfine couplings, in VASP (169 atoms): 5,312 s on 32 vCPUs (Intel Xeon)."]}